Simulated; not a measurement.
{"formula": "Co2Pd", "space_group": "Pnma", "property": "relaxed structure and formation energy", "method": {"name": "r²SCAN", "program": "dft", "known_error": "On magnetic metals in our tests, it missed measured formation enthalpies by 0.08 eV per atom and volumes by 2% on average. Its competing phases and elements may have used any of our builds. Put on one zero, their energies agreed within 0.13 meV per atom in nine of ten, but about one magnetic run in fifty ended in another state."}, "notes": ["A learned potential took the relaxation's first steps, and DFT finished it. No distortion of lower symmetry was looked for, except any that an order of spins or orbitals brings, so the crystal may be unstable against one.", "The hull is built from a list of measured and predicted phases of these elements, in the same method. Most of those were relaxed by a learned potential and then loosely by DFT, which in a few left the potential's cell as it was.", "In our tests the cohesive energies of 22 transition metals missed by 0.4 eV per atom on average, and a compound carries its elements' errors in proportion.", "The states at the Fermi level are averaged over about 0.1 eV.", "A label such as Co1 counts that element's sites, in the structure's order.", "The formation energy is relative to ferromagnetic fcc Co (lower in r²SCAN than its usual form) and fcc Pd (ferromagnetic in r²SCAN, unlike the real metal; the moments lower that metal by about 10 meV per Pd atom).", "r²SCAN puts the magnetic metals Cr, Fe and Co too low in energy beside many of their compounds, so one that has been made can seem unstable, most of all where that element is among its competing phases. In our tests, the formation energies of CoSb, Co₂P, Zr₂Co, HfCo₂, FeGe, FeSi and Cr₃Si lay about 0.1 to 0.2 eV per atom above measured ones, but those of Pt's alloys with Cr or Fe (CrPt₃, FePt, FePt₃ and Fe₃Pt) lay about as far below.", "r²SCAN can give a metal moments that are too large, or that the real one lacks, and can choose the wrong order."], "structure": {"cell": {"a": 4.551, "b": 4.181, "c": 7.753}, "sites": [["Co", "4c", 0.1494, 0.25, 0.0013], ["Co", "4c", 0.1874, 0.25, 0.3248], ["Pd", "4c", 0.1457, 0.25, 0.6562]], "relaxed_in": "r²SCAN", "before_relaxation": {"source": "a calculated one from the Alexandria database", "space_group": "Pnma", "cell": {"a": 4.575, "b": 4.219, "c": 7.788}, "sites": [["Co", "4c", 0.1536, 0.25, 0.0038], ["Co", "4c", 0.1848, 0.25, 0.327], ["Pd", "4c", 0.1496, 0.25, 0.6575]]}}, "values": {"formation_energy_eV_per_atom": 0.056, "energy_above_hull_meV_per_atom": 68, "cohesive_energy_eV_per_atom": 4.46, "band_gap_eV": 0.0, "states_at_fermi_level_per_eV_per_atom": 0.58, "unenhanced_sommerfeld_coefficient_mJ_per_K2_per_mol_of_atoms": 1.37, "density_g_per_cm3": 10.1, "volume_Å3_per_atom": 12.29, "magnetic_order": "ferromagnetic", "kind_of_order_is_decided_in_this_method": true, "net_moment_μB_per_formula_unit": 4.15, "dimensions_of_bonding": 3, "is_polar": false, "nearest_neighbours_Å": {"Co–Co": 2.49, "Co–Pd": 2.57}, "neighbours": {"Co1": "7 Co at 2.49 to 2.80 Å and 5 Pd at 2.57 to 2.67 Å [anticuboctahedron]", "Co2": "7 Co at 2.50 to 2.80 Å and 5 Pd (3 at 2.58 and 2 at 2.59 Å) [anticuboctahedron]", "Pd": "10 Co at 2.57 to 2.67 Å and 2 Pd at 2.70 Å [anticuboctahedron]"}, "lowest_mixture_of_other_formulas": [{"formula": "CoPd2", "space_group": "I4/mmm", "share_of_atoms": 0.5, "formation_energy_eV_per_atom": -0.025, "structure_is_from": "Alexandria"}, {"formula": "Co", "share_of_atoms": 0.5}], "energy_above_that_mixture_meV_per_atom": 68}, "notes_on_the_results": {"notes": ["Another structure of this formula, one from Alexandria in space group I4/mmm, lies 3 meV per atom below the crystal, which counts as a tie, and has nearly the same volume."]}, "run_times": {"relaxation_and_ground_state": ["The learned potential PET-OMat, first guess at the structure, which DFT may not use (12 atoms): 9 s on 4 vCPUs (Intel Xeon).", "r²SCAN single point, 11 runs: from 22 s (12 atoms, 72 k-points, spin-polarised) to 2.6 min (12 atoms, 216 k-points, spin-polarised, light settings) on 4 vCPUs (Intel Xeon), summing to 13 min.", "r²SCAN single point, 13 runs (spin-polarised): from 17 s (12 atoms, 216 k-points, light settings) to 51 s (24 atoms, 120 k-points, light settings) on 16 vCPUs, summing to 6.3 min.", "r²SCAN relaxation, 6 runs (spin-polarised): from 21 s (12 atoms, 240 k-points, 5 steps) to 1.8 min (24 atoms, 144 k-points, 9 steps) on 16 vCPUs (AMD EPYC), summing to 5.7 min.", "r²SCAN single point with band energies (12 atoms, 630 k-points, bands at 254 k-points, spin-polarised): 31 s on 16 vCPUs (AMD EPYC).", "Together these used 4.2 vCPU-hours."]}}